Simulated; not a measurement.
{"formula": "CaScGa", "space_group": "Pnma", "property": "effective masses", "method": {"name": "r²SCAN without spin–orbit coupling or phonons, as the bare bands' conductivity masses, averaged over each edge's carriers at 300 K", "program": "The DFT code and BoltzTraP2 26.3.1", "known_error": "In our tests against HSE06 with spin–orbit coupling, r²SCAN's mean masses were 8% off for the electrons of 12 semiconductors and 13% off for the holes of nine, which were mostly too light."}, "notes": ["A carrier's mass is the harmonic mean over directions.", "The distance to the next band is the least at one k-point, among the states within 0.1 eV of the edge.", "Coordinates of k are in the reciprocal axes of the conventional cell.", "The remaining notes are on the crystal's structure and ground state.", "In an intermetallic compound, boride, carbide or silicide of a transition metal, the gap in r²SCAN can be too wide as well as too narrow."], "values": {"electron_mass_mₑ": 0.35, "electron_masses_by_direction_mₑ": {"along b": 0.2, "along a": 0.54, "along c": 0.62}, "electron_density_of_states_mass_mₑ": 0.55, "effective_density_of_conduction_states_at_300_K_per_cm3": 1e+19, "conduction_bottom_at": "near k = (0.14, 0, 0)", "distance_to_the_next_conduction_band_eV": 0.35, "hole_mass_mₑ": 1.2, "hole_masses_by_direction_mₑ": {"along a": 0.98, "along b": 1.0, "along c": 1.7}, "hole_density_of_states_mass_mₑ": 4.2, "effective_density_of_valence_states_at_300_K_per_cm3": 2.1e+20, "valence_top_at": "near k = (0, 0.17, 0.4)", "distance_to_the_next_valence_band_eV": 0.0}, "structure": {"cell": {"a": 7.675, "b": 4.739, "c": 8.21}, "sites": [["Ca", "4c", 0.0169, 0.25, 0.1831], ["Sc", "4c", 0.1511, 0.25, 0.5801], ["Ga", "4c", 0.2866, 0.25, 0.9026]], "relaxed_in": "r²SCAN", "starting_structure": "a calculated one from the Alexandria database"}, "ground_state": {"method": "r²SCAN", "program": "dft", "energy_above_hull_meV_per_atom": 32, "magnetic_order": "none"}, "run_times": {"this_property": ["r²SCAN single point with band energies, 2 runs (12 atoms, 90 k-points): 18 s (bands at 2 k-points) and 29 s (bands at 40 k-points) on 4 vCPUs (Intel Xeon).", "r²SCAN single point with band energies, 5 runs (12 atoms, 90 k-points): from 13 s (bands at 248 k-points) to 20 s (bands at 320 k-points) on 16 vCPUs (AMD EPYC), summing to 81 s.", "BoltzTraP2, band interpolation and Boltzmann transport (12 atoms, 10 bands, 746 irreducible k-points): 27 s on 4 vCPUs (AMD EPYC).", "Together these used 27 vCPU-minutes."]}}